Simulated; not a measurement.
{"formula": "NiCr2O4", "space_group": "I4_1/amd", "property": "effective masses", "method": {"name": "r²SCAN+U without spin–orbit coupling or phonons, as the bare bands' conductivity masses, averaged over each edge's carriers at 300 K", "program": "The DFT code and BoltzTraP2 26.3.1", "known_error": "We have no test on magnets, whose masses depend strongly on the functional and the U."}, "notes": ["A carrier's mass is the harmonic mean over directions.", "The distance to the next band is the least at one k-point, among the states within 0.1 eV of the edge.", "The masses are averaged over magnetic domains.", "A density-of-states mass is that of one band with both spins which would hold as many carriers.", "The moments are held in their order, which a real crystal may have lost at 300 K. Another order, even of nearly the same energy, can halve or double a heavy mass.", "These masses can depend strongly on the U, and with the same U two codes differed by a quarter in one of our tests. Real carriers in such a crystal may hop as small polarons, which are left out.", "Coordinates of k are in the reciprocal axes of the conventional cell.", "The remaining notes are on the crystal's structure and ground state.", "In our tests on oxides, the gap in r²SCAN with a U missed measured ones by 0.5 eV on average, and was about as often too wide as too narrow.", "r²SCAN+U can choose the wrong magnetic order, or give one to a crystal that really has none."], "caution": "Some of these results are doubtful; see the notes after them.", "values": {"electron_mass_mₑ": 2.9, "electron_masses_by_direction_mₑ": {"in the ab plane": 2.3, "along c": 7.2}, "electron_density_of_states_mass_mₑ": 3.0, "effective_density_of_conduction_states_at_300_K_per_cm3": 1.3e+20, "conduction_bottom_at": "zone-boundary point k = (0.5, 0.5, 0)", "distance_to_the_next_conduction_band_of_its_spin_eV": 0.06, "distance_to_the_conduction_bottom_of_the_other_spin_eV": 0.9, "hole_mass_mₑ": 2.5, "hole_masses_by_direction_mₑ": {"in the ab plane": 2.3, "along c": 3.4}, "hole_density_of_states_mass_mₑ": 1.7, "effective_density_of_valence_states_at_300_K_per_cm3": 5.4e+19, "valence_top_at": "zone-boundary point k = (0, 0, 1)", "distance_to_the_next_valence_band_of_its_spin_eV": 0.35, "distance_to_the_valence_top_of_the_other_spin_eV": 0.44}, "structure": {"origin_choice": 2, "cell": {"a": 5.96, "c": 8.137}, "sites": [["Ni", "4a", 0, 0.75, 0.125], ["Cr", "8d", 0, 0, 0.5], ["O", "16h", 0, 0.0276, 0.2561]], "relaxed_in": "r²SCAN+U (U = 2.4 eV on Ni and 1 eV on Cr)", "starting_structure": "a measured one from the Crystallography Open Database"}, "ground_state": {"method": "r²SCAN+U", "program": "dft", "energy_above_hull_meV_per_atom": 23, "magnetic_order": "ferrimagnetic", "kind_of_order_is_decided_in_this_method": false}, "notes_on_the_results": {"notes": ["The gap of these bands, 1.91 eV, is well under HSE06's, 3.22, but HSE06 can overstate the gaps of such compounds, so either may be the nearer.", "The remaining notes are on the crystal's structure and ground state.", "The magnetic order is undecided, since the states that were compared may fill their orbitals differently.", "In rougher runs, whose k-points may differ, another magnetic order has nearly the lowest one's energy, and a gap in r²SCAN+U that is about 0.4 eV wider.", "In its magnetic order, a distortion strains the crystal by up to 1.9% and shifts atoms by up to 0.07 Å, which is averaged out in the structure that is given."]}, "run_times": {"this_property": ["r²SCAN+U single point with band energies, 5 runs (14 atoms, 288 k-points, spin-polarised): from 22 s (bands at 100 k-points) to 31 s (bands at 320 k-points) on 16 vCPUs (AMD EPYC), summing to 2.2 min.", "BoltzTraP2, band interpolation and Boltzmann transport (14 atoms, 7 bands, 510 irreducible k-points): 9 s on 4 vCPUs (Intel Xeon).", "Together these used 36 vCPU-minutes."]}}